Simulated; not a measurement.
{"formula": "Ca3Cu2In3", "space_group": "C2/m", "property": "orbital make-up of the electronic states", "method": {"name": "r²SCAN, with Löwdin's projections of the states", "program": "our DFT code", "known_error": "In our tests on 61 crystals, our DFT code and VASP agreed within 0.05 eV on a centre and 1 point on a share nine times in ten, but another choice of orbitals often changes a share by 10 to 60% of itself, and typically moves a centre by 0.1 eV, or by 0.3 for an early metal's d and 0.7 for a metal's p."}, "notes": ["Our DFT code projects the states on free atoms' orbitals, made orthogonal by Löwdin's method, and our own script averages over energy, so counts and shares are approximate.", "A shell's centre is the mean energy of the middle 80% of its filled states, over all its element's atoms, and its marks are the means around their 10% and 90% points. Its count includes its share of the bonds, so a formally empty shell has one too.", "Energies are from the Fermi level, and states are counted down to −12 eV, or −17 for In 5s and In 5p. A shell may have gaps between its marks, so its centre is a mean and needn't be a level. Weight in a distant band can pull a mark far out, and the centre too.", "Densities of states are of both spins, and are converged to about 5%, except beside narrow peaks and in dips. Those at the Fermi level are averaged over about 0.1 eV, so beside a steep edge they take in its tail.", "The rest of the states lies in shells that aren't named, such as most elements' outer s, or in no orbital, as between the atoms. Most metals' empty p shells aren't projected on, so their neighbours' counts and shares take in part of that weight.", "The empty d shell of Ca is projected on for the shares, and not for the counts.", "The d shell of Ca is wide enough to take in part of the neighbours' states, so its weight at the Fermi level can be too high.", "These states are calculated without spin–orbit coupling, which would split In 5p."], "values": {"filled_shells": {"Cu 3d": {"electrons_per_atom": 9.8, "centre_eV": -3.18, "lower_mark_eV": -3.8, "upper_mark_eV": -2.5}, "In 5s": {"electrons_per_atom": 1.5, "centre_eV": -5.38, "lower_mark_eV": -7.3, "upper_mark_eV": -1.8}, "In 5p": {"electrons_per_atom": 2.9, "centre_eV": -1.88, "lower_mark_eV": -4.8, "upper_mark_eV": -0.3}}, "states_at_the_fermi_level_per_eV_per_atom": 0.49, "mean_states_per_eV_per_atom_in_ranges_from_the_fermi_level": {"−1.5 to 0 eV": 0.5, "−0.3 to 0 eV": 0.54, "0 to 0.3 eV": 0.39, "0 to 1.5 eV": 0.45}, "shares_at_the_fermi_level_percent": {"In 5p": 51, "Ca 3d": 29, "Cu 3d": 5, "In 5s": 4, "the rest": 12}, "states_at_the_fermi_level_per_eV_per_atom_of_its_element": {"Ca 3d": 0.37, "Cu 3d": 0.11, "In 5s": 0.049, "In 5p": 0.67}}, "structure": {"cell": {"a": 17.363, "b": 4.342, "c": 5.29, "beta": 100.6}, "sites": [["Ca", "2a", 0, 0, 0], ["Ca", "4i", 0.1572, 0, 0.5778], ["Cu", "4i", 0.227, 0, 0.0995], ["In", "2d", 0, 0.5, 0.5], ["In", "4i", 0.3587, 0, 0.9165]], "relaxed_in": "r²SCAN", "starting_structure": "a calculated one from the Alexandria database"}, "ground_state": {"method": "r²SCAN", "program": "our DFT code", "energy_above_hull_meV_per_atom": 56, "magnetic_order": "none"}, "notes_on_the_results": {"notes": ["Within 1.5 eV of the Fermi level the density of states, per eV and atom and averaged over about 0.1 eV, is highest (0.60) at −1.20 eV. Within 1.5 eV of the Fermi level it is lowest (0.36) at +0.25 eV."]}, "run_times": {"this_property": ["Our DFT code, r²SCAN single point with density of states, 2 runs (8 atoms, 567 k-points, 3,328-point k-mesh for the density of states): 52 to 61 s each on 16 vCPUs (AMD EPYC).", "Of these, the runs added for the analysis of the shells (methods run: r²SCAN) used 14 vCPU-minutes.", "Of these, the runs added for the analysis of the Fermi level (methods run: r²SCAN) used 16 vCPU-minutes.", "A calculation may also rest on runs that weren't added for it."]}}